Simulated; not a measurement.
{"formula": "Rb2Zn2F7", "space_group": "Cmmm", "property": "band gap", "method": {"name": "HSE06, without phonons or spin–orbit coupling", "program": "dft", "known_error": "In our tests HSE06 left no gap in two magnets that are measured to have one of about 1 eV or more."}, "notes": ["The calculation keeps the crystal's symmetry, so it could miss a gap that needs orbitals or charges to order, or atoms to pair.", "The remaining notes are on the crystal's structure and ground state.", "Without a U, r²SCAN can turn an insulating oxide or halide with moments into a metal.", "r²SCAN can give a metal moments that are too large, or that the real one lacks, and can choose the wrong order."], "structure": {"cell": {"a": 7.583, "b": 12.432, "c": 3.791}, "sites": [["Rb", "4i", 0, 0.2688, 0], ["Zn", "4h", 0.2409, 0, 0.5], ["F", "2c", 0.5, 0, 0.5], ["F", "4g", 0.1948, 0, 0], ["F", "8q", 0.2149, 0.1482, 0.5]], "relaxed_in": "r²SCAN", "starting_structure": "a calculated one from the Alexandria database"}, "values": {"band_gap_eV": 0.0, "sizes_of_the_largest_moments_within_atomic_spheres_μB": {"Zn": 0.16, "F": 0.13}}, "ground_state": {"method": "r²SCAN", "program": "dft", "energy_above_hull_meV_per_atom": 68, "band_gap_eV": 0.0, "magnetic_order": "antiferromagnetic"}, "run_times": {"this_property": ["HSE06 single point (22 atoms, 48 k-points, spin-polarised): 21 s on 16 vCPUs (AMD EPYC)."]}}